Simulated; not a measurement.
{"formula": "SnMo(PO4)2", "space_group": "C2/m", "property": "phonon spectrum", "method": {"name": "harmonic phonons by finite displacements in r²SCAN+U", "program": "Our DFT code for the forces and phonopy 4.13 for the interpolation, with our own scripts for the force constants and sums", "known_error": "In our tests of r²SCAN, 11 of 136 crystals with a measured structure had an imaginary mode, and in 7 crystals whose lowest mode was at 20i to 73i cm⁻¹, VASP's lay within 9 cm⁻¹ of it."}, "notes": ["The force constants are from frozen waves at 8 distinct wavevectors, on a superlattice that is at least 9 Å across.", "Its magnetic state has less symmetry than its space group, as has any distortion that comes with it, which can split modes, and where it makes two kinds of one named point, the softer is listed.", "The LO–TO splitting is from Born charges and ε∞ found by perturbation theory in our DFT code with PBEsol+U, on the crystal as relaxed in PBEsol+U, with a U of 4.38 eV on Mo, so the longitudinal modes and the highest frequency are less sure than the rest.", "The zone's boundary is listed only where a wave doubles the cell.", "The dispersion's lines are in the reciprocal axes of the conventional cell, and run from Γ up to the wave that doubles the primitive cell. A point with * is interpolated, which is least sure for the lowest branches, and can make a real mode imaginary. At ζ = 0 the longitudinal modes have their shift for that direction. On a superlattice under 10 Å across, a low mode with * can be off by half or more, as one was in our test of HfVGe. The moments make some equivalent directions unlike. Each line is only one of those, and its indices don't say which.", "A negative frequency is an imaginary one.", "Wavevectors q are in the reciprocal axes of the conventional cell.", "The values leave out spin–orbit coupling.", "The remaining notes are on the crystal's structure and ground state.", "The gap in r²SCAN+U may be too narrow, but a U on Mo or W can also open a gap in a crystal that is really a metal.", "r²SCAN+U can choose the wrong magnetic order, or give one to a crystal that really has none."], "caution": "Some of these results are doubtful; see the notes after them.", "values": {"has_imaginary_modes": true, "most_imaginary_frequency_cm-1": -342, "most_imaginary_at": "q = (0, 0, 1/2)", "highest_frequency_cm-1": 1174, "optical_frequencies_at_gamma_cm-1": [-311, -69, 27, 83, 110, 122, 148, 160, 203, 214, 215, 278, 290, 362, 381, 406, 423, 425, 431, 517, 526, 536, 557, 643, 656, 783, 912, 932, 950, 979, 1012, 1088, 1173], "frequencies_at_zone_boundary_cm-1": {"q = (0, 0, 1/2)": [-342, -30, -29, 52, 65, 85, 97, 110, 141, 148, 181, 203, 205, 233, 286, 300, 342, 404, 413, 414, 443, 462, 518, 525, 535, 562, 653, 672, 777, 918, 936, 946, 997, 1010, 1157, 1173], "q = (1, 0, 0)": [-327, -47, 18, 46, 70, 93, 105, 144, 149, 182, 194, 200, 240, 244, 256, 292, 297, 312, 330, 418, 425, 468, 537, 542, 549, 568, 646, 672, 781, 928, 936, 979, 986, 1099, 1108, 1123], "q = (1, 0, 1/2)": [-327, -24, -22, 75, 84, 105, 111, 127, 135, 177, 198, 198, 211, 255, 263, 293, 295, 302, 342, 389, 460, 478, 538, 539, 543, 573, 629, 683, 778, 934, 940, 979, 987, 1087, 1113, 1114], "q = (1/2, 1/2, 1/2)": [-187, -55, 56, 66, 92, 111, 129, 148, 164, 185, 195, 218, 234, 248, 258, 278, 288, 357, 392, 418, 465, 476, 510, 538, 543, 587, 628, 657, 894, 913, 960, 979, 983, 1062, 1125, 1131], "q = (1/2, 1/2, 0)": [-73, 24, 32, 45, 80, 109, 144, 158, 164, 180, 202, 215, 224, 230, 265, 282, 290, 345, 405, 405, 456, 478, 507, 542, 558, 572, 626, 656, 888, 911, 945, 982, 988, 1102, 1108, 1133]}, "dispersion_cm-1": {"(ζ, 0, 0)": {"ζ = 0": [-311, 0, 0, 0, 22, 27, 87, 110, 122, 148, 179, 203, 214, 215, 289, 308, 362, 382, 423, 425, 431, 433, 526, 536, 538, 557, 643, 656, 783, 932, 950, 973, 1012, 1036, 1121, 1173], "ζ = 1/2*": [-317, -64, -26, 30, 34, 87, 101, 102, 144, 156, 194, 209, 224, 228, 286, 294, 334, 346, 364, 406, 453, 458, 528, 539, 546, 556, 640, 672, 790, 925, 933, 983, 987, 1074, 1122, 1147], "ζ = 1": [-327, -47, 18, 46, 70, 93, 105, 144, 149, 182, 194, 200, 240, 244, 256, 292, 297, 312, 330, 418, 425, 468, 537, 542, 549, 568, 646, 672, 781, 928, 936, 979, 986, 1099, 1108, 1123]}, "(0, ζ, 0)": {"ζ = 0": [-311, -69, 0, 0, 0, 72, 83, 114, 122, 148, 160, 203, 215, 217, 278, 343, 362, 381, 406, 423, 425, 444, 517, 526, 536, 564, 643, 656, 783, 912, 950, 979, 1012, 1088, 1088, 1173], "ζ = 1/2*": [-56, -43, 41, 46, 79, 104, 135, 162, 165, 178, 189, 192, 229, 250, 277, 283, 315, 322, 404, 411, 441, 485, 504, 541, 543, 587, 638, 639, 886, 930, 936, 959, 1012, 1094, 1108, 1139], "ζ = 1": [-327, -47, 18, 46, 70, 93, 105, 144, 149, 182, 194, 200, 240, 244, 256, 292, 297, 312, 330, 418, 425, 468, 537, 542, 549, 568, 646, 672, 781, 928, 936, 979, 986, 1099, 1108, 1123]}, "(0, 0, ζ)": {"ζ = 0": [-311, -36, 0, 0, 0, 27, 110, 122, 148, 158, 175, 203, 214, 215, 283, 290, 362, 392, 423, 425, 431, 448, 517, 526, 536, 557, 656, 666, 783, 915, 932, 950, 994, 1012, 1150, 1173], "ζ = 1/4*": [-327, -32, 7, 33, 45, 60, 92, 128, 135, 159, 186, 192, 213, 225, 284, 295, 351, 399, 417, 418, 439, 456, 517, 525, 536, 560, 654, 669, 780, 917, 934, 948, 995, 1011, 1153, 1173], "ζ = 1/2": [-342, -30, -29, 52, 65, 85, 97, 110, 141, 148, 181, 203, 205, 233, 286, 300, 342, 404, 413, 414, 443, 462, 518, 525, 535, 562, 653, 672, 777, 918, 936, 946, 997, 1010, 1157, 1173]}}, "density_of_states": {"bin_width_cm-1": 100, "percent_of_modes": [9, 16, 14, 7, 9, 11, 6, 1, 2, 10, 3, 6], "percent_imaginary": 6.3}, "mean_frequency_cm-1": null, "zero_point_energy_meV_per_atom": null, "vibrational_entropy_J_per_K_mol_atoms": null, "isochoric_heat_capacity_J_per_K_mol_atoms": null}, "structure": {"cell": {"a": 8.051, "b": 5.332, "c": 7.435, "beta": 92.46}, "sites": [["Sn", "2a", 0, 0, 0], ["Mo", "2c", 0, 0, 0.5], ["P", "4i", 0.3646, 0, 0.7215], ["O", "4i", 0.2396, 0, 0.5574], ["O", "4i", 0.2905, 0, 0.9039], ["O", "8j", 0.0264, 0.2616, 0.2984]], "relaxed_in": "r²SCAN+U (U = 2.7 eV on Mo)", "starting_structure": "a calculated one from the Alexandria database"}, "ground_state": {"method": "r²SCAN+U", "program": "our DFT code", "energy_above_hull_meV_per_atom": 92, "magnetic_order": "antiferromagnetic"}, "notes_on_the_results": {"notes": ["There are imaginary modes at 8 of the 8 wavevectors that were calculated. The lowest calculated mode is 342i cm⁻¹ at q = (0, 0, 1/2). It has 99% of its kinetic energy on O. O moves furthest. So the crystal, as calculated, would distort at 0 K.", "The optical frequencies at Γ are without the shift of the longitudinal modes, which takes none above the highest.", "The sums over the modes don't count as values, since they need every mode to be real. With every imaginary mode, which is 6.3% of all, taken as a real one of the same size, the sums over the zone give a mean frequency of 454 cm⁻¹, a zero-point energy of 84.5 meV per atom, and at 298 K an entropy of 20.1 and a heat capacity of 16.9 J/(K·mol of atoms). The lowest gap in the spectrum runs from 486 to 498 cm⁻¹.", "The forces are those of its calculated antiferromagnetic order at 0 K."]}, "run_times": {"this_property": ["Our DFT code, r²SCAN+U single point, 178 runs (spin-polarised): from 18 s (24 atoms, 96 k-points) to 2.2 min (48 atoms, 48 k-points) on 16 vCPUs (AMD EPYC), summing to 3.2 h.", "Our DFT code, PBEsol+U single point, 3 runs (24 atoms, spin-polarised): from 9 s (45 k-points) to 23 s (128 k-points) on 16 vCPUs (AMD EPYC), summing to 45 s.", "Our DFT code, PBEsol+U single point, 2 runs (24 atoms, 16 k-points, spin-polarised, light settings): 12 to 14 s each on 4 vCPUs (AMD EPYC).", "Our DFT code, PBEsol+U search for the lowest filling of the orbitals, 2 runs (24 atoms, 12 k-points, spin-polarised, light settings): 9 to 70 s each on 4 vCPUs (AMD EPYC).", "Our DFT code, PBEsol+U relaxation (24 atoms, 45 k-points, spin-polarised, 11 steps): 34 s on 16 vCPUs (AMD EPYC).", "Our DFT code, PBEsol+U single point with band energies, 2 runs (24 atoms, 128 k-points, spin-polarised): 30 s (bands at 53 k-points) and 50 s (bands at 146 k-points) on 16 vCPUs (AMD EPYC).", "Our DFT code, PBEsol+U DFPT permittivity and Born charges with their ground state (24 atoms, 54 k-points, further k-points of its own for the field's response, spin-polarised): 63 s on 16 vCPUs (AMD EPYC).", "phonopy, phonon spectrum and thermal properties from given force constants (12 atoms): 7 s on 4 vCPUs (AMD EPYC).", "phonopy, phonon density of states from given force constants (12 atoms): 5 s on 4 vCPUs (AMD EPYC).", "phonopy, phonon dispersion from given force constants (12 atoms): 3 s on 4 vCPUs (AMD EPYC).", "Together these used 52 vCPU-hours."]}}